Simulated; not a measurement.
{"formula": "Ba3RhO5", "space_group": "P4/mbm", "property": "magnetocrystalline anisotropy and orbital moments", "method": {"name": "r²SCAN with spin–orbit coupling, in the projected form, by second variation, and then self-consistently, without the spins' canting", "program": "dft", "known_error": "Our tests hardly cover such a crystal, and so don't give its error. r²SCAN has no unique form for spins that can tilt. On 60 random magnets with small cells, in the DFT code but with older PAW data and coarser k-meshes, the spin–orbit part in its multicollinear form, which we trust less, differed from the projected form's by a median of 21%, and had the other sign for 6."}, "notes": ["With 4d and 5d ions we have set three insulators against measurements, whose sizes are uncertain by a factor of two or three. For SrRu₂O₆ and NaOsO₃ r²SCAN gave the measured easy axis, but a smaller size, by up to about five times, or fifteen with canting left out. For (NH₄)₂ReF₆, with rubidium standing in for its ammonium, it gave about twice the size that a powder's susceptibility suggests, and the other sign.", "The anisotropy is for 0 K, and includes the dipolar energy. We haven't tested the orbital moments against measurements.", "An element's sites are numbered as they come in the structure.", "The remaining notes are on the crystal's structure and ground state.", "r²SCAN can choose the wrong magnetic order, or give one to a crystal that really has none."], "caution": "Some of these results are doubtful; see the notes after them.", "structure": {"cell": {"a": 7.203, "c": 6.214}, "sites": [["Ba", "2a", 0, 0, 0], ["Ba", "4h", 0.1747, 0.6747, 0.5], ["Rh", "2d", 0, 0.5, 0], ["O", "2b", 0, 0, 0.5], ["O", "8k", 0.3668, 0.8668, 0.2126]], "relaxed_in": "r²SCAN", "starting_structure": "a calculated one from the Alexandria database"}, "values": {"anisotropy_constant_MJ_per_m3": -0.3, "anisotropy_energy_meV_per_magnetic_atom": -0.3, "easy_plane_at_right_angles_to": "c", "direction_is_clear_of_the_known_error": null, "field_that_turns_it_out_of_the_plane_T": 3.5, "spin_magnetisation_T": 0.22, "orbital_moments_μB": {"spins along c": {"Rh": 0.093, "O1": 0.003, "O2": 0.001}, "spins along a": {"Rh": 0.049, "O1": 0.003, "O2": 0.005}}}, "ground_state": {"method": "r²SCAN", "program": "dft", "energy_above_hull_meV_per_atom": 74, "magnetic_order": "ferromagnetic"}, "notes_on_the_results": {"notes": ["These values may be far off, even in sign, since it is an insulator whose Rh has 4 of one spin's d orbitals, and 1 of the other's, over 80% full.", "Spin–orbit coupling is added to the collinear state by second variation, and then self-consistently. In r²SCAN the spin moments within atomic spheres are Rh 1.30, O1 0.13, O2 0.28 μB. Without spin–orbit coupling, and on a rough k-mesh, the gap is about 0.3 eV. With the coupling, the narrowest in the self-consistent runs is 0.31 eV.", "The spins come out lying in the plane at right angles to c. Along c they cost 0.302 meV per magnetic atom more, so K = −0.300 MJ/m³, to within about 0.003 from the k-points and their smearing. In our tests on insulators semilocal functionals have missed by as much as this K, so which direction is easiest is in some doubt.", "In meV per magnetic atom, the energy along a less that along c is made of −0.320 from spin–orbit coupling in second variation, +0.010 from making it self-consistent and +0.007 from the dipolar fields between the atoms (without a sample's shape). Half the change in each element's spin–orbit energy is Ba +0.131, Rh −0.471, O −0.068. That splits what two elements cause together equally between them, and would add up to the first part if second order were exact.", "Orbital moments are means over a site's atoms, projected on orthogonalised (Löwdin) atomic orbitals, in second variation, and positive where parallel to the atom's spin.", "As a magnet it has no easy axis, and so no magnetic hardness.", "The dipolar part is summed over the spin density of the run without spin–orbit coupling. It leaves out each atom's field on itself, taking an atom to be all the points that lie nearest to it. With touching spheres as the atoms, it would be +0.005 meV per magnetic atom, in place of +0.007.", "In its projected form, r²SCAN sees the spin density only along the direction that is being tested, so a tilt of the spins away from that direction has no exchange field. Symmetry lets the spins cant when they lie along some of these directions. The projected form leaves out the energy of that canting, which can exceed the whole anisotropy, and reverse its sign. Second variation in the multicollinear form, which includes canting but can also give an ion a false anisotropy, above all one of spin ½, would make the whole energy along a less that along c −0.67 meV per magnetic atom, in place of −0.30.", "The finest k-mesh has 432 points, with a smearing of 0.05 eV. The directions are compared by their free energies at that smearing. The PAW data and the cutoff, of 594 eV, are the defaults of the DFT code.", "The remaining notes are on the crystal's structure and ground state.", "Without a U, the gap in r²SCAN of a compound with moments on an open d shell can be several times too narrow.", "The ground state leaves out spin–orbit coupling, which is strong on Rh, and can change or remove the moments, and with them the order and any gap."]}, "run_times": {"this_property": ["r²SCAN single point (18 atoms, 54 k-points, spin-polarised): 8 s on 16 vCPUs (Intel Xeon).", "NumPy and SciPy, dipolar sum over the spin density: 7 s on 16 vCPUs (Intel Xeon).", "r²SCAN single point with force-theorem magnetic anisotropy, continued from the converged state (18 atoms, 54 k-points, 432-point k-mesh for the non-self-consistent bands, spin-polarised): 64 s on 16 vCPUs (Intel Xeon).", "r²SCAN+SOC single point, 2 runs (18 atoms, 432 k-points, non-collinear): 66 to 98 s each on 16 vCPUs (Intel Xeon).", "r²SCAN single point with force-theorem magnetic anisotropy (18 atoms, 54 k-points, 432-point k-mesh for the non-self-consistent bands, spin-polarised): 87 s on 16 vCPUs (Intel Xeon).", "Together these used 88 vCPU-minutes."]}}